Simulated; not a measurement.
{"formula": "SrAg2GeTe4", "space_group": "I222", "property": "Bader charges", "method": {"name": "r²SCAN+rVV10, with Bader's analysis of the density", "program": "our DFT code", "known_error": "In our tests on over 100 crystals, our DFT code's and VASP's mean charges of an element differed by 0.01 e in the median, and by about 0.3 e at most, in perchlorates, where our DFT code's match a calculation with all the electrons."}, "notes": ["A Bader charge is not an oxidation state: in a salt it's usually smaller, and in an alloy it also counts how the atoms share the space.", "Our own script averages the atoms' charges, and gives any maximum of the density on a bond between two like atoms of a non-metal or metalloid to those atoms.", "Electrons between the atoms, as in an electride, count as an atom's unless the density has a maximum there.", "The values leave out spin–orbit coupling.", "The remaining notes are on the crystal's structure and ground state.", "r²SCAN+rVV10 puts Cu's and Ag's filled d levels too high, so such a compound's gap is typically 0.6 to 1.1 eV too narrow, and can close."], "values": {"mean_charges_e": {"Ag": 0.14, "Sr": 1.52, "Ge": 0.44, "Te": -0.56}, "mean_basin_volumes_Å3": {"Ag": 23.1, "Sr": 21.3, "Ge": 19.1, "Te": 39.3}}, "structure": {"cell": {"a": 7.548, "b": 7.662, "c": 8.424}, "sites": [["Ag", "4i", 0, 0, 0.3252], ["Sr", "2b", 0.5, 0, 0], ["Ge", "2d", 0, 0.5, 0], ["Te", "8k", 0.1995, 0.2999, 0.8268]], "relaxed_in": "r²SCAN+rVV10", "starting_structure": "a calculated one, made by putting other elements into a structure from the Materials Project or the Crystallography Open Database and relaxing it with the learned potential PET-OMat"}, "ground_state": {"method": "r²SCAN+rVV10", "program": "our DFT code", "energy_above_hull_meV_per_atom": 27, "magnetic_order": "none"}, "run_times": {"this_property": ["Our DFT code, r²SCAN+rVV10 single point with Bader charges (8 atoms, 384 k-points): 26 s on 16 vCPUs (AMD EPYC)."]}}